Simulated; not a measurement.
{"formula": "HfZrO", "space_group": "P2_1/c", "property": "relaxed structure and formation energy", "method": {"name": "r²SCAN", "program": "dft", "known_error": "On oxides and halides in our tests, it missed measured formation enthalpies by 0.07 eV per atom and volumes by 1% on average. Its competing phases and elements may have used any of our builds. Put on one zero, their energies agreed within 0.13 meV per atom in nine of ten, but about one magnetic run in fifty ended in another state."}, "notes": ["A learned potential took the relaxation's first steps, and DFT finished it. No distortion of lower symmetry was looked for, except any that an order of spins or orbitals brings, so the crystal may be unstable against one.", "The values with spin–orbit coupling rest on a further run, with no atom moved. All the others leave it out.", "The hull is built from a list of measured and predicted phases of these elements, in the same method. Most of those were relaxed by a learned potential and then loosely by DFT, which in a few left the potential's cell as it was.", "In our tests the cohesive energies of 22 transition metals missed by 0.4 eV per atom on average, and a compound carries its elements' errors in proportion.", "The states at the Fermi level are averaged over about 0.1 eV.", "The formation energy is relative to hcp Hf, ω-Zr (lower in r²SCAN than its usual form) and O₂ molecules."], "values": {"formation_energy_eV_per_atom": -1.922, "energy_above_hull_meV_per_atom": 37, "cohesive_energy_eV_per_atom": 6.89, "band_gap_eV": 0.0, "states_at_fermi_level_per_eV_per_atom": 0.3, "unenhanced_sommerfeld_coefficient_mJ_per_K2_per_mol_of_atoms": 0.71, "density_g_per_cm3": 10.16, "volume_Å3_per_atom": 15.57, "magnetic_order": "none", "formation_energy_with_spin_orbit_eV_per_atom": -1.921, "band_gap_with_spin_orbit_eV": 0.0, "states_at_fermi_level_with_spin_orbit_per_eV_per_atom": 0.3, "dimensions_of_bonding": 3, "is_polar": false, "nearest_neighbours_Å": {"Hf–O": 2.25, "Zr–O": 2.3}, "neighbours": {"Hf": "3 O (2 at 2.25 and 1 at 2.28 Å), 7 Zr at 3.05 to 3.29 Å and 5 Hf (2 at 3.18, 1 at 3.24 and 2 at 3.28 Å)", "Zr": "3 O (2 at 2.30 and 1 at 2.32 Å), 7 Hf at 3.05 to 3.29 Å and 5 Zr (2 at 3.19, 1 at 3.24 and 2 at 3.28 Å)", "O": "3 Hf (2 at 2.25 and 1 at 2.28 Å) and 3 Zr (2 at 2.30 and 1 at 2.32 Å) [OHf₃Zr₃ octahedron]"}, "lowest_mixture_of_other_formulas": [{"formula": "Zr2O", "space_group": "P-31m", "share_of_atoms": 0.5, "formation_energy_eV_per_atom": -1.985, "structure_is_from": "OQMD"}, {"formula": "Hf6O", "space_group": "P-31c", "share_of_atoms": 0.318, "formation_energy_eV_per_atom": -0.865, "structure_is_by_analogy": true}, {"formula": "HfO2", "space_group": "P2_1/c", "share_of_atoms": 0.182, "formation_energy_eV_per_atom": -3.802, "structure_is_from": "the Materials Project"}], "energy_above_that_mixture_meV_per_atom": 37}, "structure": {"cell": {"a": 6.029, "b": 5.729, "c": 6.027, "beta": 116.17}, "sites": [["Hf", "4e", 0.1298, 0.1611, 0.3695], ["Zr", "4e", 0.3687, 0.6588, 0.631], ["O", "4e", 0.244, 0.0021, 0.7456]], "relaxed_in": "r²SCAN", "before_relaxation": {"source": "a calculated one from the Alexandria database", "space_group": "P2_1/c", "cell": {"a": 6.063, "b": 5.753, "c": 6.06, "beta": 116.27}, "sites": [["Hf", "4e", 0.13, 0.1611, 0.3695], ["Zr", "4e", 0.3687, 0.6577, 0.6319], ["O", "4e", 0.2402, 0.0043, 0.7432]]}}, "notes_on_the_results": {"notes": ["Through its 3 O, Hf shares an edge with 1 Hf, and corners with 4 Hf (Hf–O–Hf 89 to 93°) and 9 Zr. Through its 3 O, Zr shares an edge with 1 Zr, and corners with 9 Hf and 4 Zr (Zr–O–Zr 87 to 91°).", "Another structure of this formula, one from Alexandria in space group P2_1/c too but with its atoms arranged differently, lies 14 meV per atom below the crystal. That structure has a formation energy of −1.936 eV per atom and 15.6 Å³ per atom, and is listed with 12 atoms in its primitive cell. On its own mesh of k-points, that structure's gap is zero in r²SCAN.", "No lower state came from starting with parallel spins."]}, "run_times": {"relaxation_and_ground_state": ["The learned potential PET-MAD, first guess at the structure, which DFT may not use (12 atoms): 13 s on 4 vCPUs (Intel Xeon).", "r²SCAN single point, 2 runs (12 atoms): 17 s (180 k-points, light settings) and 23 s (48 k-points, spin-polarised) on 4 vCPUs (AMD EPYC).", "r²SCAN single point, 3 runs (12 atoms): from 11 s (180 k-points, spin-polarised, light settings) to 15 s (490 k-points) on 16 vCPUs (AMD EPYC), summing to 38 s.", "r²SCAN relaxation (12 atoms, 192 k-points, 6 steps): 20 s on 16 vCPUs (AMD EPYC).", "r²SCAN single point with band energies (12 atoms, 252 k-points, bands at 354 k-points): 18 s on 16 vCPUs (AMD EPYC).", "r²SCAN single point with density of states (12 atoms, 90 k-points, 720-point k-mesh for the density of states): 14 s on 16 vCPUs (AMD EPYC).", "r²SCAN+SOC single point with density of states (12 atoms, 90 k-points, 720-point k-mesh for the density of states): 47 s on 16 vCPUs (AMD EPYC).", "Together these used 40 vCPU-minutes."]}}